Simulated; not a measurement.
{"formula": "Hf2NbGa2", "space_group": "P4/mbm", "property": "electric field gradients and quadrupole couplings", "method": {"name": "r²SCAN", "program": "dft", "known_error": "In our tests on 74 crystals, none a known magnet or with a U, 83 quadrupole couplings lay typically 10% from the measured ones, but small ones can be far off, and in four salts with nearly degenerate d orbitals Fe's Mössbauer splittings were mostly 1.6 to 3 times too large."}, "notes": ["The gradients are for atoms at rest. Vzz is the tensor's principal value of largest size. A coupling is the size of eQVzz/h, for the isotope's tabulated quadrupole moment Q (Stone, IAEA, INDC(NDS)-0833, 2021).", "Spin–orbit coupling is left out, which can move the gradients at and beside Hf. In our tests it moved some heavy elements' by next to nothing, and Bi's in Bi₂Se₃ by over half.", "The gradients are those of the magnetic state, whose order, uneven filling of the orbitals or slight distortion can give a site a gradient or an asymmetry that the structure's symmetry forbids. Where it makes a site's atoms differ, the largest is given. An NQR line leaves out the hyperfine field of that order, which would split it."], "caution": "Some of these results are doubtful; see the notes after them.", "values": {"sites": {"Hf": {"Vzz_1e21_V_per_m2": -1.75, "asymmetry": 0.48, "isotope": "177Hf", "quadrupole_coupling_size_MHz": 143, "highest_NQR_line_MHz": 29.9}, "Nb": {"Vzz_1e21_V_per_m2": 6.4, "asymmetry": 0.0, "isotope": "93Nb", "quadrupole_coupling_size_MHz": 49.5, "highest_NQR_line_MHz": 8.25}, "Ga": {"Vzz_1e21_V_per_m2": -3.84, "asymmetry": 0.49, "Vzz_axis": "at right angles to c", "isotope": "69Ga", "quadrupole_coupling_size_MHz": 15.9, "highest_NQR_line_MHz": 8.24}}}, "structure": {"cell": {"a": 7.089, "c": 3.651}, "sites": [["Hf", "4g", 0.1778, 0.6778, 0], ["Nb", "2b", 0, 0, 0.5], ["Ga", "4h", 0.3754, 0.8754, 0.5]], "relaxed_in": "r²SCAN", "starting_structure": "a calculated one from the Alexandria database"}, "ground_state": {"method": "r²SCAN", "program": "dft", "energy_above_hull_meV_per_atom": 57, "magnetic_order": "antiferromagnetic"}, "notes_on_the_results": {"notes": ["By Löwdin's projections, Ga's p orbital along the axis of Vzz holds 0.94 electrons, and the two across it 0.83 each on average. These counts move charge from anions to cations, so they compare only between sites with like neighbours, and to about 0.03 electron. In our tests an imbalance of under 0.2 electron followed the gradient poorly.", "At Hf and Nb, a coarser mesh of k-points may change the gradient by up to a quarter, or by 0.04 × 10²¹ V/m² where it is small.", "The remaining notes are on the crystal's structure and ground state.", "DFT often gives a metal weak moments that the real one lacks, so this one's may not be real."]}, "run_times": {"this_property": ["r²SCAN single point with electric field gradients, 2 runs (20 atoms, spin-polarised): 1.7 min (500 k-points) and 1.8 min (250 k-points) on 16 vCPUs (AMD EPYC).", "r²SCAN single point (20 atoms, 250 k-points, spin-polarised): 81 s on 16 vCPUs (AMD EPYC).", "Together these used 78 vCPU-minutes."]}}